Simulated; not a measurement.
{"formula": "LaPO4", "space_group": "P2_1/c", "property": "electric field gradients and quadrupole couplings", "method": {"name": "r²SCAN", "program": "dft", "known_error": "In our tests on 74 crystals, 83 quadrupole couplings of various elements lay typically 10% from the measured ones, and within 25% four times in five, though small ones can be far off."}, "notes": ["The gradients are for atoms at rest. Vzz is the tensor's principal value of largest size. A coupling is the size of eQVzz/h, for the isotope's tabulated quadrupole moment Q (Stone, IAEA, INDC(NDS)-0833, 2021). A site's number counts its element's sites in the structure's order.", "The remaining notes are on the crystal's structure and ground state.", "The gap in r²SCAN is typically 20 to 30% too narrow, by our tests."], "caution": "The crystal's structure or ground state is in some doubt; see the notes after the results.", "values": {"sites": {"La": {"Vzz_1e21_V_per_m2": 9.54, "asymmetry": 0.7, "Vzz_axis": "at 83° to its shortest bond (to O)", "isotope": "139La", "quadrupole_coupling_size_MHz": 47.5, "highest_NQR_line_MHz": 9.64}, "P": {"Vzz_1e21_V_per_m2": -0.97, "asymmetry": 0.63}, "O1": {"Vzz_1e21_V_per_m2": 7.63, "asymmetry": 0.12, "isotope": "17O", "quadrupole_coupling_size_MHz": 4.72, "highest_NQR_line_MHz": 1.41}, "O2": {"Vzz_1e21_V_per_m2": 8.21, "asymmetry": 0.23, "isotope": "17O", "quadrupole_coupling_size_MHz": 5.08, "highest_NQR_line_MHz": 1.51}, "O3": {"Vzz_1e21_V_per_m2": 7.67, "asymmetry": 0.15, "isotope": "17O", "quadrupole_coupling_size_MHz": 4.75, "highest_NQR_line_MHz": 1.42}, "O4": {"Vzz_1e21_V_per_m2": 8.03, "asymmetry": 0.24, "isotope": "17O", "quadrupole_coupling_size_MHz": 4.97, "highest_NQR_line_MHz": 1.48}}}, "structure": {"cell": {"a": 6.511, "b": 7.098, "c": 8.299, "beta": 126.42}, "sites": [["La", "4e", 0.1818, 0.16, 0.2826], ["P", "4e", 0.3078, 0.6637, 0.1953], ["O", "4e", 0.1172, 0.6694, 0.6194], ["O", "4e", 0.1959, 0.5078, 0.2507], ["O", "4e", 0.3292, 0.6074, 0.0264], ["O", "4e", 0.4187, 0.215, 0.1291]], "relaxed_in": "r²SCAN", "starting_structure": "a measured one from the Crystallography Open Database"}, "ground_state": {"method": "r²SCAN", "program": "dft", "energy_above_hull_meV_per_atom": 0, "magnetic_order": "none"}, "notes_on_the_results": {"notes": ["The remaining notes are on the crystal's structure and ground state.", "Only estimates put some other structures of this formula higher, so one may still be lower. They rest partly on a stored DFT result in the DFT code's r²SCAN, and partly on structures that a learned potential relaxed, and DFT didn't."]}, "run_times": {"this_property": ["r²SCAN single point with electric field gradients (24 atoms, 126 k-points): 6 s on 16 vCPUs (AMD EPYC)."]}}